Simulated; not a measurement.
{"formula": "BaTaVO6", "space_group": "P3", "property": "orbital make-up of the electronic states", "method": {"name": "r²SCAN, with Löwdin's projections of the states", "program": "our DFT code", "known_error": "In our tests on 61 crystals, our DFT code and VASP agreed within 0.05 eV on a centre and 1 point on a share nine times in ten, but another choice of orbitals often changes a share by 10 to 60% of itself, and typically moves a centre by 0.1 eV, or by 0.3 for an early metal's d and 0.7 for a metal's p."}, "notes": ["Our DFT code projects the states on free atoms' orbitals, made orthogonal by Löwdin's method, and our own script averages over energy, so counts and shares are approximate.", "A shell's centre is the mean energy of the middle 80% of its filled states, over all its element's atoms, and its marks are the means around their 10% and 90% points. Its count includes its share of the bonds, so a formally empty shell has one too.", "What a shell has below the lowest energy that is counted, as in the 2s bands of N, O and F, is left out, so its count can be short.", "Energies are from the valence-band top, and states are counted down to −12 eV, or −17 for Ba 5p. A shell may have gaps between its marks, so its centre is a mean and needn't be a level. Weight in a distant band can pull a mark far out, and the centre too.", "The shares of the highest filled and the lowest empty state are means over any states that are degenerate with them. Those within 0.3 eV can differ, since a flatter band nearby can outweigh that state.", "The rest of the states lies in shells that aren't named, such as most elements' outer s, or in no orbital, as between the atoms. Most metals' empty p shells aren't projected on, so their neighbours' counts and shares take in part of that weight.", "The empty d shell of Ba is projected on for the shares, and not for the counts.", "The d shell of Ba is wide enough to take in part of the neighbours' states, so its weight in the filled states can be too high.", "These states are calculated without spin–orbit coupling, which would split Ba 5p and Ta 5d.", "The remaining notes are on the crystal's structure and ground state.", "In our tests on thirteen oxides of pentavalent V, the gap in r²SCAN was from 13% narrower than the measured one to 30% wider, and more often wider."], "values": {"filled_shells": {"Ba 5p": {"electrons_per_atom": 5.9, "centre_eV": -9.92, "lower_mark_eV": -10.0, "upper_mark_eV": -9.0}, "Ta 5d": {"electrons_per_atom": 2.4, "centre_eV": -3.22, "lower_mark_eV": -4.2, "upper_mark_eV": -1.2}, "V 3d": {"electrons_per_atom": 2.8, "centre_eV": -3.36, "lower_mark_eV": -4.3, "upper_mark_eV": -1.4}, "O 2p": {"electrons_per_atom": 4.9, "centre_eV": -2.01, "lower_mark_eV": -4.1, "upper_mark_eV": -0.4}}, "shares_within_0.3_eV_of_the_valence_band_top_percent": {"O 2p": 94, "V 3d": 1, "Ba 5d": 1, "Ta 5d": 1, "the rest": 3}, "shares_within_0.3_eV_of_the_conduction_band_bottom_percent": {"V 3d": 71, "O 2p": 22, "Ta 5d": 3, "Ba 5d": 1, "the rest": 3}, "shares_of_the_highest_filled_state_percent": {"O 2p": 92, "V 3d": 3, "Ta 5d": 1, "the rest": 5}, "shares_of_the_lowest_empty_state_percent": {"V 3d": 75, "O 2p": 15, "Ta 5d": 6, "Ba 5d": 1, "the rest": 2}}, "structure": {"cell": {"a": 5.196, "c": 5.696}, "sites": [["Ba", "1a", 0, 0, 0], ["Ta", "1b", "1/3", "2/3", 0.4582], ["V", "1c", "2/3", "1/3", 0.5405], ["O", "3d", 0.398, 0.0158, 0.3049], ["O", "3d", 0.4083, 0.3977, 0.6917]], "relaxed_in": "r²SCAN", "starting_structure": "a calculated one from the Alexandria database"}, "ground_state": {"method": "r²SCAN", "program": "our DFT code", "energy_above_hull_meV_per_atom": 78, "magnetic_order": "none"}, "notes_on_the_results": {"notes": ["The highest energy at which Ba 5p holds most of the states is −9.77 eV, and the next band begins 5.35 eV above that."]}, "run_times": {"this_property": ["Our DFT code, r²SCAN single point with density of states, 2 runs (9 atoms, 180 k-points, 1,690-point k-mesh for the density of states): 19 to 20 s each on 16 vCPUs (AMD EPYC).", "Of these, the runs added for the analysis of the shells (methods run: r²SCAN) used 5.1 vCPU-minutes.", "Of these, the runs added for the analysis of the band edges (methods run: r²SCAN) used 5.3 vCPU-minutes.", "A calculation may also rest on runs that weren't added for it."]}}